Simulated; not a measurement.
{"formula": "SrV13O18", "space_group": "P1", "property": "vacancy", "of": {"defect": "O vacancy", "site": ["O", "1a", 0.0399, 0.4603, 0.6765], "charge": 0}, "method": {"name": "r²SCAN+U (U = 1 eV on V) supercell, relaxed in a fixed cell", "program": "dft", "known_error": ""}, "notes": ["It is in an antiferromagnetic supercell of 128 atoms that repeats every 8.7 Å.", "With a U, the energy of elemental O has a shift that is fitted to measured formation enthalpies.", "In the compound the chemical potential of O is at most its element's, and wherever it is lower, the vacancy costs less by as much.", "Only the neutral defect was calculated, though in a crystal with a gap a charged one may cost less.", "An element's sites are numbered in the order in which the structure lists them.", "The remaining notes are on the crystal's structure and ground state.", "In our tests on oxides, the gap in r²SCAN with a U missed measured ones by 0.5 eV on average, and was about as often too wide as too narrow.", "r²SCAN+U can choose the wrong magnetic order, or give one to a crystal that really has none.", "With a U, an order of the d orbitals can distort a crystal far more than it really does."], "caution": "Some of these results are doubtful; see the notes after them.", "values": {"formation_energy_with_its_atom_put_in_its_element_eV": 5.63, "element_as": "O₂'s fitted energy", "change_of_net_moment_muB": 0.0}, "structure": {"cell": {"a": 7.136, "b": 7.753, "c": 7.77, "alpha": 110.53, "beta": 107.2, "gamma": 108.67}, "sites": [["Sr", "1a", 0, 0, 0], ["V", "1a", 0.0537, 0.1978, 0.4991], ["V", "1a", 0.1024, 0.6746, 0.1858], ["V", "1a", 0.234, 0.6434, 0.584], ["V", "1a", 0.329, 0.5727, 0.943], ["V", "1a", 0.3662, 0.0501, 0.619], ["V", "1a", 0.4249, 0.5103, 0.3079], ["V", "1a", 0.4872, 0.9987, 0.989], ["V", "1a", 0.5568, 0.4887, 0.6765], ["V", "1a", 0.6064, 0.9557, 0.368], ["V", "1a", 0.6492, 0.4276, 0.052], ["V", "1a", 0.7453, 0.3729, 0.4178], ["V", "1a", 0.8635, 0.3087, 0.7937], ["V", "1a", 0.9244, 0.8115, 0.4909], ["O", "1a", 0.0399, 0.4603, 0.6765], ["O", "1a", 0.0878, 0.9371, 0.3538], ["O", "1a", 0.1522, 0.4205, 0.0463], ["O", "1a", 0.2012, 0.9016, 0.7418], ["O", "1a", 0.255, 0.3772, 0.4229], ["O", "1a", 0.3149, 0.828, 0.1012], ["O", "1a", 0.3624, 0.3302, 0.7753], ["O", "1a", 0.3889, 0.7817, 0.4429], ["O", "1a", 0.4591, 0.2623, 0.1531], ["O", "1a", 0.5135, 0.7357, 0.8428], ["O", "1a", 0.5809, 0.2197, 0.5377], ["O", "1a", 0.6148, 0.6808, 0.2202], ["O", "1a", 0.6596, 0.1625, 0.8771], ["O", "1a", 0.7246, 0.6392, 0.5692], ["O", "1a", 0.7694, 0.1123, 0.2525], ["O", "1a", 0.8339, 0.5682, 0.9308], ["O", "1a", 0.8835, 0.0635, 0.63], ["O", "1a", 0.9389, 0.5455, 0.3219]], "relaxed_in": "r²SCAN+U (U = 1 eV on V)", "starting_structure": "a calculated one from the Materials Project"}, "ground_state": {"method": "r²SCAN+U", "program": "dft", "energy_above_hull_meV_per_atom": 4, "magnetic_order": "antiferromagnetic"}, "notes_on_the_results": {"notes": ["Of the sites that DFT relaxed, the cheapest is O1.", "Relaxing moves the nearest atoms: 5 V by 0.06 Å inwards on average.", "The crystal's gap in r²SCAN+U is 0.71 eV, and the vacancy leaves no level deep in it, and no free electrons or holes. Its filled levels lie in the valence band or near it, so any electrons that it frees lie that low, which doesn't rule out a deep donor.", "Taken as a simple anion's, the vacancy frees two electrons. A U can hold them on single atoms, so relaxations were started with them on chosen atoms, and with none chosen. In the lowest, no single atom with a U takes up much of them. Every start ended in that state. Other placements may be lower.", "A learned potential (PET-OMat) gave DFT its first guesses, and found no other low minimum by pushing the atoms around this vacancy. Also relaxed: O12, 0.01 eV higher (its largest move is V's 0.10 Å); O3, 0.01 eV higher (its largest move is Sr's 0.22 Å); O11, 0.03 eV higher (its largest move is Sr's 0.23 Å); O7, 0.03 eV higher; O18, 0.04 eV higher; O9, 0.09 eV higher; O5 from its first guess, 0.09 eV higher; O14, 0.09 eV higher; O8, 0.11 eV higher; O13, 0.16 eV higher; O5 from a pushed guess, 0.16 eV higher; O17, 0.18 eV higher; and 6 more.", "The remaining notes are on the crystal's structure and ground state.", "The crystal's relaxation began in space group R-3 with 32 atoms in the primitive cell, and didn't keep that symmetry."]}, "run_times": {"this_property": ["The learned potential PET-OMat, relaxations of a supercell with a vacancy (127 atoms, 18 defect positions): 6.5 min on 16 vCPUs (Intel Xeon).", "r²SCAN+U relaxation in a fixed cell, 27 runs (127 atoms, 8 k-points, spin-polarised): from 6.2 min (6 steps) to 17 min (15 steps) on 16 vCPUs (AMD EPYC), summing to 4.8 h.", "r²SCAN+U relaxation in a fixed cell, 36 runs (8 k-points, spin-polarised): from 4.8 min (128 atoms, 6 steps) to 26 min (127 atoms, 20 steps) on 16 vCPUs (AMD EPYC), summing to 7.6 h.", "r²SCAN+U single point, 2 runs (64 atoms, spin-polarised): 69 s (16 k-points) and 3.9 min (72 k-points) on 16 vCPUs (AMD EPYC).", "r²SCAN+U single point, 10 runs (127 atoms, 36 k-points, spin-polarised): 11 to 12 min each on 16 vCPUs (AMD EPYC), summing to 1.9 h.", "Together these used 232 vCPU-hours.", "Its runs, timed or not, include those on the perfect crystal, but not any shared ones behind its element's energy."]}}